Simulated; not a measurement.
{"formula": "Ba4SbPO", "space_group": "I4mm", "property": "second-order optical susceptibility", "method": {"name": "r²SCAN perturbation theory to third order, for the electrons at low frequency with the ions held, on the structure from r²SCAN+rVV10", "program": "The DFT code, with our own scripts for the figures over directions", "known_error": "In our tests on CdTe, ZnGeP₂, GaAs and ZnO, whose gaps in r²SCAN are under 1.5 eV, the largest entries were 1.2, 1.2, 1.35 and 3.2 times those measured with infrared light (ZnO's by Zu et al., arXiv:2304.14532), and a smaller entry was far rougher."}, "notes": ["The response has local fields but no excitons, and keeps r²SCAN's own gap, which is about 1.0 eV on its k-mesh, though a mesh can miss the band edges.", "d is half of χ⁽²⁾, in Voigt's notation with x, y and z along a, b and c. Symmetry, and Kleinman's at low frequency, gives the entries that aren't listed, and all change sign in the inverted crystal.", "A powder's d is Kurtz and Perry's root mean square over orientations, which ignores phase matching. The largest d is a size, without its sign.", "The values leave out spin–orbit coupling.", "The remaining notes are on the crystal's structure and ground state.", "Without spin–orbit coupling, a narrow gap in r²SCAN+rVV10 of a compound of Sb, Te, Hg or Tl can be too wide as well as too narrow.", "With spin–orbit coupling a gap in r²SCAN+rVV10 is usually too narrow, so it needn't be nearer the real one than the gap without."], "structure": {"cell": {"a": 5.131, "c": 18.069}, "sites": [["Ba", "2a", 0, 0, 0], ["Ba", "2a", 0, 0, 0.3591], ["Ba", "4b", 0, 0.5, 0.1623], ["Sb", "2a", 0, 0, 0.8057], ["P", "2a", 0, 0, 0.536], ["O", "2a", 0, 0, 0.1414]], "relaxed_in": "r²SCAN+rVV10", "starting_structure": "a calculated one from the Alexandria database"}, "values": {"powder_d_pm_per_V": 17.5, "largest_d_with_pump_and_harmonic_polarised_alike_pm_per_V": 34.0, "light_polarised_for_that_d": "along c", "d_pm_per_V": {"d33": 34.0, "d31": -15.4}, "refractive_indices_for_light_polarised": {"across c": 2.766, "along c": 2.716}, "miller_ratio_pm_per_V": 0.062}, "ground_state": {"method": "r²SCAN+rVV10", "program": "dft", "energy_above_hull_meV_per_atom": 2, "magnetic_order": "none"}, "notes_on_the_results": {"notes": ["Miller's ratio is the powder's d over the cube of the mean linear susceptibility. The run bounds its own numerical error at 0.03 pm/V in an entry of d."]}, "run_times": {"this_property": ["r²SCAN DFPT Raman tensors and χ⁽²⁾ with their ground state (7 atoms, 5×5×5 k-mesh, 11×11×11 k-mesh for the density and further k-points of its own for the field's response): 8.2 min on 16 vCPUs (Intel Xeon)."]}}